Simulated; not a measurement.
{"formula": "Ag3VTe4", "space_group": "P-43m", "property": "lattice thermal conductivity", "of": {"temperature_K": 300}, "method": {"name": "the phonons' Boltzmann equation with three-phonon, four-phonon and isotope scattering, and wave-like tunnelling between branches, on forces from r²SCAN+rVV10", "program": "The DFT code, phono3py 4.13 and FourPhonon 1.3, with our own scripts for the force constants", "known_error": "In our test of r²SCAN near 300 K on 44 crystals that are bonded in three dimensions, it lay typically 13% above single crystals' measured values and 50% above polycrystals', and one in ten was off by a factor of 2."}, "notes": ["The crystal is taken as perfectly ordered, and any mixing of its elements on one kind of site, as in a solid solution, would usually lower the conductivity, and greatly if their masses differ widely.", "The conductivity is a mean over directions, for the perfect lattice as it is at 0 K, whether or not that survives to this temperature.", "The force constants were fitted to the forces in 78 randomly displaced supercells, with Born charges found by perturbation theory with r²SCAN.", "The strongest bonds set the cubic forces' share, which says little of a loosely held atom.", "The carriers' medians are weighted by the heat that each mode carries, and that of the free path needn't be the product of the other two. These medians follow whichever modes still carry the heat, so more scattering can raise them.", "Branches are counted from the lowest at each wavevector.", "The phonons' mesh has 1,331 wavevectors, and a listed mode's share of the heat is that of all its equivalent wavevectors together. The modes nearest Γ also stand for the longer waves that the mesh misses, so their shares, and those of the lowest frequencies, depend on the mesh. The four-phonon rates are sampled at random, so the lifetime and share of a mode that is scattered mostly that way can be far off.", "Tunnelling between branches is in the conductivity, and is left out of the shares of the heat and of the medians.", "Wavevectors q are in the reciprocal axes of the conventional cell.", "The values leave out spin–orbit coupling.", "The remaining notes are on the crystal's structure and ground state.", "r²SCAN+rVV10 puts Cu's and Ag's filled d levels too high, so such a compound's gap is typically 0.6 to 1.1 eV too narrow, and can close."], "structure": {"cell": {"a": 6.316}, "sites": [["Ag", "3c", 0, 0.5, 0.5], ["V", "1b", 0.5, 0.5, 0.5], ["Te", "4e", 0.2602, 0.2602, 0.2602]], "relaxed_in": "r²SCAN+rVV10", "starting_structure": "a calculated one, made by putting other elements into a structure from the Materials Project or the Crystallography Open Database and relaxing it with the learned potential PET-OMat"}, "values": {"conductivity_W_per_m_K": 1.8, "isotopically_pure_conductivity_W_per_m_K": 1.8, "conductivity_in_100_nm_grains_W_per_m_K": 1.1, "frequency_below_which_heat_is_carried_in_100_nm_grains_cm-1": {"50%": 23, "90%": 61}, "percent_of_heat_by_the_lowest_three_branches_in_100_nm_grains": 72, "lattice_thermal_diffusivity_mm2_per_s": 1.4, "isochoric_heat_capacity_MJ_per_m3_K": 1.27, "heat_carriers": {"median_free_path_nm": 59, "median_speed_km_per_s": 1.0, "median_lifetime_ps": 51, "percent_of_heat_capacity_that_carries_half_the_heat": 0.9}, "frequency_below_which_heat_is_carried_cm-1": {"50%": 16, "90%": 44}, "percent_of_heat_by_frequency_cm-1": {"0 to 10": 19, "10 to 20": 43, "20 to 30": 18, "30 to 40": 8, "40 to 50": 5, "50 to 60": 1, "60 to 70": 4, "over 70": 3}, "percent_of_heat_by_branch": {"1": 28, "2": 31, "3": 25, "4": 3, "5": 3, "6": 4, "7 to 24": 7}, "modes_that_carry_the_most_heat": [{"branch": 3, "at": "q = (1/11, 1/11, 0)", "equivalent_wavevectors": 12, "frequency_cm-1": 15, "speed_km_per_s": 2.1, "lifetime_ps": 120, "percent_of_heat": 7.1}, {"branch": 1, "at": "q = (1/11, 1/11, 0)", "equivalent_wavevectors": 12, "frequency_cm-1": 8, "speed_km_per_s": 1.1, "lifetime_ps": 370, "percent_of_heat": 5.5}, {"branch": 3, "at": "q = (1/11, 0, 0)", "equivalent_wavevectors": 6, "frequency_cm-1": 12, "speed_km_per_s": 2.5, "lifetime_ps": 120, "percent_of_heat": 5.5}, {"branch": 2, "at": "q = (1/11, 0, 0)", "equivalent_wavevectors": 6, "frequency_cm-1": 5, "speed_km_per_s": 0.95, "lifetime_ps": 660, "percent_of_heat": 4.6}, {"branch": 1, "at": "q = (1/11, 0, 0)", "equivalent_wavevectors": 6, "frequency_cm-1": 5, "speed_km_per_s": 0.95, "lifetime_ps": 660, "percent_of_heat": 4.6}, {"branch": 2, "at": "q = (1/11, 1/11, 0)", "equivalent_wavevectors": 12, "frequency_cm-1": 10, "speed_km_per_s": 1.4, "lifetime_ps": 120, "percent_of_heat": 3.0}, {"branch": 1, "at": "q = (2/11, 1/11, 0)", "equivalent_wavevectors": 24, "frequency_cm-1": 11, "speed_km_per_s": 0.93, "lifetime_ps": 160, "percent_of_heat": 3.0}, {"branch": 2, "at": "q = (2/11, 1/11, 0)", "equivalent_wavevectors": 24, "frequency_cm-1": 13, "speed_km_per_s": 1.4, "lifetime_ps": 68, "percent_of_heat": 2.8}], "heat_capacity_weighted_anharmonic_linewidth_percent_of_frequency": 2.3, "cubic_forces_at_classical_thermal_displacements_percent_of_harmonic": 22, "four_phonon_percent_of_heat_carrying_phonons_scattering": 37, "tunnelling_percent_of_conductivity": 3}, "ground_state": {"method": "r²SCAN+rVV10", "program": "dft", "energy_above_hull_meV_per_atom": 105, "magnetic_order": "none"}, "notes_on_the_results": {"notes": ["The conductivity would be 70% higher without four-phonon scattering, and unchanged in the relaxation-time approximation.", "Our own correction for the longest sound waves, which phono3py's mesh samples poorly, gives 13% of the conductivity.", "The grains' walls are taken to scatter every phonon. The conductivity in grains includes 0.06 W/(m K) of tunnelling, which was calculated again with the walls' scattering added to the modes' widths.", "Tunnelling isn't calculated again for the mean values without four-phonon scattering and with one isotope of each element, but is held at 0.06 W/(m K).", "By the fitted force constants, the lowest optical mode at Γ is 31 cm⁻¹, with 56% of its kinetic energy on Ag and 44% on Te; and the lowest mode of the waves that double the cell, at X, is 14 cm⁻¹, moving the atoms mostly across the wavevector, with 56% of its kinetic energy on Te and 40% on Ag. Under 40 cm⁻¹ the fit can be off by tens of cm⁻¹, and can hide a weak instability. A mode can be low because its atoms are heavy, so these shares needn't show which atom is held most loosely.", "A separate calculation of its harmonic spectrum, by frozen waves, found no imaginary mode at its own wavevectors."]}, "run_times": {"this_property": ["Drawing of randomly displaced supercells: 1 s on 4 vCPUs (AMD EPYC).", "r²SCAN+rVV10 single point, 70 runs: from 9 s (32 atoms, 6 k-points) to 33 s (40 atoms, 18 k-points) on 16 vCPUs (AMD EPYC), summing to 16 min.", "r²SCAN+rVV10 single point, 12 runs (24 atoms): from 17 s (2×2×2 k-mesh) to 21 s (9 k-points) on 4 vCPUs (AMD EPYC), summing to 3.8 min.", "r²SCAN DFPT permittivity and Born charges with their ground state (8 atoms, 5×5×5 k-mesh, further k-points of its own for the field's response): 22 s on 16 vCPUs (AMD EPYC).", "phono3py and FourPhonon, phonon Boltzmann transport with three-phonon scattering and randomly sampled four-phonon processes, after a fit of force constants to given forces (8 atoms, 1,331 three-phonon q-points): 49 s on 16 vCPUs (AMD EPYC).", "Together these used 4.9 vCPU-hours."]}}